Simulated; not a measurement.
{"formula": "BiAlCrO6", "space_group": "P4_2nm", "property": "electric field gradients and quadrupole couplings", "method": {"name": "r²SCAN", "program": "dft", "known_error": "In our tests on 74 crystals, none a known magnet or with a U, 83 quadrupole couplings lay typically 10% from the measured ones, but small ones can be far off, and in four salts with nearly degenerate d orbitals Fe's Mössbauer splittings were mostly 1.6 to 3 times too large."}, "notes": ["The gradients are for atoms at rest. Vzz is the tensor's principal value of largest size. A coupling is the size of eQVzz/h, for the isotope's tabulated quadrupole moment Q (Stone, IAEA, INDC(NDS)-0833, 2021, and for Bi arXiv:2503.19488). A site's number counts its element's sites in the structure's order. The gradients are calculated with harder PAW data than usual, which can change the gradients at elements other than Bi by about a tenth.", "Spin–orbit coupling is left out, which can move the gradients at and beside Bi. In our tests it moved some heavy elements' by next to nothing, and Bi's in Bi₂Se₃ by over half.", "The gradients are those of the magnetic state, whose order, uneven filling of the orbitals or slight distortion can give a site a gradient or an asymmetry that the structure's symmetry forbids. Where it makes a site's atoms differ, the largest is given. An NQR line leaves out the hyperfine field of that order, which would split it.", "The remaining notes are on the crystal's structure and ground state.", "r²SCAN can choose the wrong magnetic order, or give one to a crystal that really has none."], "caution": "Some of these results are doubtful; see the notes after them.", "values": {"sites": {"Bi": {"Vzz_1e21_V_per_m2": 15.4, "asymmetry": 0.12, "Vzz_axis": "at right angles to c", "isotope": "209Bi", "quadrupole_coupling_size_MHz": 157, "highest_NQR_line_MHz": 26.1}, "Al": {"Vzz_1e21_V_per_m2": 0.74, "asymmetry": 0.65, "isotope": "27Al", "quadrupole_coupling_size_MHz": 2.62, "highest_NQR_line_MHz": 0.734}, "Cr": {"Vzz_1e21_V_per_m2": -9.61, "asymmetry": 0.38, "isotope": "53Cr", "quadrupole_coupling_size_MHz": 34.8, "highest_NQR_line_MHz": 17.8}, "O1": {"Vzz_1e21_V_per_m2": 8.52, "asymmetry": 0.98, "isotope": "17O", "quadrupole_coupling_size_MHz": 5.27, "highest_NQR_line_MHz": 1.4}, "O2": {"Vzz_1e21_V_per_m2": -7.35, "asymmetry": 0.99, "isotope": "17O", "quadrupole_coupling_size_MHz": 4.55, "highest_NQR_line_MHz": 1.21}, "O3": {"Vzz_1e21_V_per_m2": -9.7, "asymmetry": 0.63, "isotope": "17O", "quadrupole_coupling_size_MHz": 6.01, "highest_NQR_line_MHz": 1.69}}}, "structure": {"cell": {"a": 4.56, "c": 9.142}, "sites": [["Bi", "2a", 0, 0, 0], ["Al", "2a", 0, 0, 0.3347], ["Cr", "2a", 0, 0, 0.6682], ["O", "4c", 0.1783, 0.1783, 0.4993], ["O", "4c", 0.206, 0.206, 0.1798], ["O", "4c", 0.2043, 0.2043, 0.8205]], "relaxed_in": "r²SCAN", "starting_structure": "a calculated one from the Alexandria database"}, "ground_state": {"method": "r²SCAN", "program": "dft", "energy_above_hull_meV_per_atom": 158, "magnetic_order": "antiferromagnetic"}, "notes_on_the_results": {"notes": ["Among the atoms of Bi, Vzz lies along 2 different directions.", "By Löwdin's projections, Bi's p orbital along the axis of Vzz holds 0.53 electrons, and the two across it 0.55 each on average. These counts move charge from anions to cations, so they compare only between sites with like neighbours, and to about 0.03 electron. In our tests an imbalance of under 0.2 electron followed the gradient poorly.", "Where the asymmetry is near 1, Vzz's sign and axis say little.", "The remaining notes are on the crystal's structure and ground state.", "The ground state's band edges weren't searched for again with spin–orbit coupling, so its gap with that may be too wide.", "Without a U, the gap in r²SCAN of a compound with moments on an open d shell can be several times too narrow."]}, "run_times": {"this_property": ["r²SCAN single point with electric field gradients (36 atoms, 100 k-points, spin-polarised, 800 eV cutoff): 57 s on 16 vCPUs (AMD EPYC).", "r²SCAN single point (36 atoms, 100 k-points, spin-polarised): 29 s on 16 vCPUs (AMD EPYC).", "Together these used 23 vCPU-minutes."]}}